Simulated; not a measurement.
{"formula": "RbLaSi(CN2)4", "space_group": "I-4", "property": "spin–orbit splittings at the band edges", "method": {"name": "r²SCAN with spin–orbit coupling", "program": "dft", "known_error": "In our tests on 11 semiconductors with no atom heavier than tellurium, r²SCAN's split-off energies were typically 5% under the measured ones (in Carrier and Wei, arXiv:cond-mat/0403409), while its gaps are usually too narrow, and its spin splittings have had only one test against measurement (Sakano et al., arXiv:1205.3005)."}, "notes": ["The bands, and so the gap, were made self-consistent with spin–orbit coupling, with no atom moved.", "Coordinates of k are in the reciprocal axes of the conventional cell.", "The remaining notes are on the crystal's structure and ground state.", "The gap in r²SCAN is typically 20 to 30% too narrow, by our tests."], "values": {"r²SCAN_gap_without_the_coupling_eV": 4.66, "r²SCAN_gap_with_the_coupling_eV": 4.63, "valence_top_at": "near k = (0, 0, 0.2)", "conduction_bottom_at": "near k = (0.53, 0.03, 0.16)", "valence_spin_splitting_meV": 0, "conduction_spin_splitting_meV": 33}, "structure": {"cell": {"a": 8.516, "c": 6.865}, "sites": [["Rb", "2a", 0, 0, 0], ["La", "2c", 0, 0.5, 0.25], ["Si", "2d", 0, 0.5, 0.75], ["C", "8g", 0.1896, 0.2759, 0.632], ["N", "8g", 0.0956, 0.6222, 0.9089], ["N", "8g", 0.1566, 0.7446, 0.3338]], "relaxed_in": "r²SCAN", "starting_structure": "a calculated one from the Materials Project"}, "ground_state": {"method": "r²SCAN", "program": "dft", "energy_above_hull_meV_per_atom": 23, "magnetic_order": "none"}, "notes_on_the_results": {"notes": ["Without the coupling, neither edge is a threefold level that lies clear of the other bands, so no split-off energy is given.", "Spins at the valence edge: the band's two branches lie within 1 meV of each other. The edge lies 0.183 Å⁻¹ from Γ, where time reversal makes them meet, and 3.0 meV higher than the band there. That is more than the splitting, so the edge has been moved by something else, and no linear coefficient describes it.", "Spins at the conduction edge: the band's two branches lie 33 meV apart. The edge is a valley away from the k-points at which time reversal makes them meet, so it has no linear coefficient. Of such points the band comes nearest to the edge at Γ, 19 meV higher, near which its branches part by 2αk, with α of 0.21 eV Å across [0 0 1] and next to nothing along it."]}, "run_times": {"this_property": ["r²SCAN+SOC single point with band energies (15 atoms, 45 k-points, with a search for the band edges over many further k-points): 40 s on 16 vCPUs (AMD EPYC)."]}}